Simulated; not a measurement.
{"formula": "Nb2AuSn", "space_group": "I4/mmm", "property": "plasma frequency and Fermi velocity", "method": {"name": "r²SCAN", "program": "The DFT code and BoltzTraP2 26.3.1", "known_error": "In our tests on 28 metals, its plasma frequencies missed the measured ones by 13% in the median and were mostly too high, most of all in the magnets Fe and FeSn, at 1.7 and 2.6 times the measured."}, "notes": ["BoltzTraP2 interpolated the bands from 625 irreducible k-points. The sums over the Fermi surface are at 300 K, without spin–orbit coupling. The plasma frequency is Drude's, unscreened. All electrons are taken to have one mean free path λ, which isn't calculated. Correlations that make electrons heavier are left out."], "structure": {"cell": {"a": 4.06, "c": 8.867}, "sites": [["Nb", "4d", 0, 0.5, 0.25], ["Au", "2a", 0, 0, 0], ["Sn", "2b", 0, 0, 0.5]], "relaxed_in": "r²SCAN", "starting_structure": "a calculated one from the Alexandria database"}, "values": {"plasma_frequency_eV": 4.62, "rms_fermi_velocity_1e5_m_per_s": 6.93, "resistivity_times_mean_free_path_1e-16_ohm_m2": 17.4, "lowest_plasma_frequency_eV": 3.41, "highest_plasma_frequency_eV": 5.12, "resistivity_times_mean_free_path_along_best_axis_1e-16_ohm_m2": 14.5, "resistivity_times_mean_free_path_along_worst_axis_1e-16_ohm_m2": 29.0}, "ground_state": {"method": "r²SCAN", "program": "dft", "energy_above_hull_meV_per_atom": 0, "magnetic_order": "none"}, "notes_on_the_results": {"notes": ["The plasma frequency is 5.12 eV in the ab plane and 3.41 along c, with a root mean square of 4.62. On their own k-mesh, these sums have 0.31 states per eV and atom at the Fermi level.", "The resistivity times λ is 14.5 × 10⁻¹⁶ Ω m² in the ab plane and 29.0 along c, with a harmonic mean of 17.4."]}, "run_times": {"this_property": ["r²SCAN single point with band energies, 5 runs (4 atoms, 600 k-points): from 7 s (bands at 100 k-points) to 17 s (bands at 320 k-points) on 4 vCPUs (AMD EPYC), summing to 66 s.", "BoltzTraP2, band interpolation and Boltzmann transport, 3 runs (4 atoms, 4 bands): from 10 s (278 irreducible k-points) to 14 s (625 irreducible k-points) on 4 vCPUs (AMD EPYC), summing to 35 s.", "Together these used 6.7 vCPU-minutes."]}}